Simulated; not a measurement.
{"formula": "Ba4ZnBi8", "space_group": "Pmm2", "property": "electric field gradients and quadrupole couplings", "method": {"name": "r²SCAN+rVV10", "program": "dft", "known_error": "In our tests on 74 crystals, 83 quadrupole couplings of various elements lay typically 10% from the measured ones, and within 25% four times in five, though small ones can be far off."}, "notes": ["The gradients are for atoms at rest. Vzz is the tensor's principal value of largest size. A coupling is the size of eQVzz/h, for the isotope's tabulated quadrupole moment Q (Stone, IAEA, INDC(NDS)-0833, 2021, and for Bi arXiv:2503.19488). A site's number counts its element's sites in the structure's order. The gradients are calculated with harder PAW data than usual, which can change the gradients at elements other than Bi by about a tenth.", "Spin–orbit coupling is left out, which can move the gradients at and beside Bi. In our tests it moved some heavy elements' by next to nothing, and Bi's in Bi₂Se₃ by over half."], "caution": "Some of these results are doubtful; see the notes after them.", "values": {"sites": {"Ba1": {"Vzz_1e21_V_per_m2": -2.73, "asymmetry": 0.95, "isotope": "137Ba", "quadrupole_coupling_size_MHz": 15.6, "highest_NQR_line_MHz": 8.89}, "Ba2": {"Vzz_1e21_V_per_m2": 1.14, "asymmetry": 0.07, "isotope": "137Ba", "quadrupole_coupling_size_MHz": 6.49, "highest_NQR_line_MHz": 3.25}, "Ba3": {"Vzz_1e21_V_per_m2": -1.7, "asymmetry": 0.18, "isotope": "137Ba", "quadrupole_coupling_size_MHz": 9.69, "highest_NQR_line_MHz": 4.87}, "Ba4": {"Vzz_1e21_V_per_m2": -2.21, "asymmetry": 0.26, "isotope": "137Ba", "quadrupole_coupling_size_MHz": 12.6, "highest_NQR_line_MHz": 6.37}, "Zn": {"Vzz_1e21_V_per_m2": 1.51, "asymmetry": 0.64, "isotope": "67Zn", "quadrupole_coupling_size_MHz": 4.45, "highest_NQR_line_MHz": 1.25}, "Bi1": {"Vzz_1e21_V_per_m2": -50.9, "asymmetry": 0.01, "Vzz_axis": "along c", "isotope": "209Bi", "quadrupole_coupling_size_MHz": 519, "highest_NQR_line_MHz": 86.5}, "Bi2": {"Vzz_1e21_V_per_m2": -67.2, "asymmetry": 0.16, "Vzz_axis": "along b", "isotope": "209Bi", "quadrupole_coupling_size_MHz": 686, "highest_NQR_line_MHz": 114}, "Bi3": {"Vzz_1e21_V_per_m2": -110, "asymmetry": 0.09, "Vzz_axis": "along b", "isotope": "209Bi", "quadrupole_coupling_size_MHz": 1121, "highest_NQR_line_MHz": 187}, "Bi4": {"Vzz_1e21_V_per_m2": -72.9, "asymmetry": 0.29, "Vzz_axis": "along c", "isotope": "209Bi", "quadrupole_coupling_size_MHz": 744, "highest_NQR_line_MHz": 123}, "Bi5": {"Vzz_1e21_V_per_m2": -140, "asymmetry": 0.3, "Vzz_axis": "along b", "isotope": "209Bi", "quadrupole_coupling_size_MHz": 1432, "highest_NQR_line_MHz": 237}, "Bi6": {"Vzz_1e21_V_per_m2": -66.7, "asymmetry": 0.35, "Vzz_axis": "along c", "isotope": "209Bi", "quadrupole_coupling_size_MHz": 681, "highest_NQR_line_MHz": 112}, "Bi7": {"Vzz_1e21_V_per_m2": -87.9, "asymmetry": 0.02, "Vzz_axis": "along b", "isotope": "209Bi", "quadrupole_coupling_size_MHz": 897, "highest_NQR_line_MHz": 149}, "Bi8": {"Vzz_1e21_V_per_m2": -75.5, "asymmetry": 0.13, "Vzz_axis": "along c", "isotope": "209Bi", "quadrupole_coupling_size_MHz": 770, "highest_NQR_line_MHz": 128}}}, "structure": {"cell": {"a": 4.737, "b": 5.199, "c": 18.432}, "sites": [["Ba", "1a", 0, 0, 0], ["Ba", "1b", 0, 0.5, 0.489], ["Ba", "1c", 0.5, 0, 0.2026], ["Ba", "1d", 0.5, 0.5, 0.6961], ["Zn", "1a", 0, 0, 0.773], ["Bi", "1a", 0, 0, 0.3552], ["Bi", "1a", 0, 0, 0.6263], ["Bi", "1b", 0, 0.5, 0.1619], ["Bi", "1b", 0, 0.5, 0.8504], ["Bi", "1c", 0.5, 0, 0.5086], ["Bi", "1c", 0.5, 0, 0.8507], ["Bi", "1d", 0.5, 0.5, 0.0494], ["Bi", "1d", 0.5, 0.5, 0.3397]], "relaxed_in": "r²SCAN+rVV10", "starting_structure": "a calculated one from the Alexandria database"}, "ground_state": {"method": "r²SCAN+rVV10", "program": "dft", "energy_above_hull_meV_per_atom": 46, "magnetic_order": "none"}, "notes_on_the_results": {"notes": ["At Bi4, a coarser mesh of k-points changes the gradient by 5%.", "By Löwdin's projections, Bi3's p orbital along the axis of Vzz holds 1.41 electrons, and the two across it 0.94 each on average; Bi5's p orbital along the axis of Vzz holds 1.42 electrons, and the two across it 0.86 each on average; Bi7's p orbital along the axis of Vzz holds 1.40 electrons, and the two across it 1.01 each on average. These counts move charge from anions to cations, so they compare only between sites with like neighbours, and to about 0.03 electron. In our tests such counts followed large changes of a gradient, but not always those of about 10%.", "At Ba1, Ba2, Ba3, Ba4 and Zn, a coarser mesh of k-points may change the gradient by up to a quarter, or by 0.04 × 10²¹ V/m² where it is small.", "Where the asymmetry is near 1, Vzz's sign and axis say little.", "The remaining notes are on the crystal's structure and ground state.", "Spin–orbit coupling takes the ground state's density of states at the Fermi level from 0.32 to 0.40 per eV per atom."]}, "run_times": {"this_property": ["r²SCAN+rVV10 single point with electric field gradients, 2 runs (13 atoms, 800 eV cutoff): 97 s (196 k-points) and 2.7 min (462 k-points) on 16 vCPUs (AMD EPYC).", "r²SCAN+rVV10 single point (13 atoms, 196 k-points): 37 s on 16 vCPUs (AMD EPYC).", "Together these used 79 vCPU-minutes."]}}